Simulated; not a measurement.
{"film": "amorphous In–Ga oxide (In:Ga = 3:1)", "defect": "one added H", "series": "Added H atoms in amorphous In–Ga oxide (In:Ga = 3:1), from site to site", "method": "Plane-wave PAW DFT in our DFT code, at the one k-point (¼, ¼, ¼) and at the film's own fixed lattice. r²SCAN found the structures, with the middle of a smooth cutoff at 330 eV in the searches and then at 540 eV. HSE06, DD-PBE0 and HISS are single points at those structures, at 510 eV. DD-PBE0 has 1/ε∞ = 0.255 of exact exchange, by the film's calculated ε∞, and HISS is a double range-separated hybrid. An even number of electrons was relaxed without spin, and then tested for a lower magnetic state in r²SCAN, but in the hybrids only at saddles with a narrow gap. \"HSE06, relaxed\" is no single point, but has each structure converged again in HSE06. At each charge DFT relaxed starting structures about the site, and for a full shell that stayed there a learned potential proposed more. The lowest form at the site was taken, which needn't be the lowest in the cell. Where hops were searched, it then settled, step by step, into any lower minimum that it reaches with its electrons kept, either over less than 0.2 eV or, if that minimum is no hop away, by a way no higher than its lowest hop. Values are for the settled form unless they say otherwise. H was searched throughout one sphere, of radius 3.5 Å about an O, so its forms lie at different places. At +1 it's a hydroxyl. At −1 it was searched as H⁻ on metal, and separately as a hydroxyl beside two electrons that metals trap within 4.2 Å of the H, and a level takes the lower of those in each method unless it says otherwise. That second search mostly began by drawing two metals together as the O between them made way. It had no learned potential, hops or settling, so how fast its form arises is unknown, and charge 0 wasn't started from it. A formation energy has the Fermi level at the conduction edge, counts O from ½O₂ and H from ½H₂ at rest, and has Kumagai and Oba's correction for a charge's images. A level (q/q′) is the Fermi level at which those charges tie. Levels are counted from the same method's conduction edge in the perfect cell, with its atoms at rest, so a negative one is in the gap and a positive one in the band. That edge is at Γ, from a 2×2×2 mesh. Electrons that spread over more than a quarter of the atoms are the band's, and give no value. Atoms' shares and charges, lengths and harmonic wavenumbers are r²SCAN's. A free energy adds the ideal gas and three modes for each atom that comes or goes, and no other change in the film's vibrations or edges. To see whether the glass itself had relaxed, each full shell's form was undone, with any missing O put back in the best of up to 25 holes. A form one hop away wasn't, and may include such a gain. It's the end of one of the lowest few hops, and others may end lower. In, Ga and Zn count as bonded to O within 2.65, 2.35 and 2.5 Å, and to H within 2.45, 2.2 and 2.25. A bond to O is broken or made if it passes that by 0.15 Å on both sides. Coordinates are in Å from the O, the vacant site, the H or the middle of two H.", "film's_making": "The film is modelled by 8 cubic, periodic and stoichiometric cells of 180 atoms, with no surface and no hydrogen of their own. A learned potential cooled each from a melt, at 10 K/ps from 1,900 to 700 K, at no pressure. r²SCAN relaxed the cells to zero pressure, though a cube keeps a shear stress of about 1 GPa, and aged them: it put a vacancy (neutral, and +2) or a proton at each O, or a hydride beside each metal atom, relaxed, undid that and relaxed again, and kept any form that was over 0.04 eV lower with no O–O or metal–metal bond. A wider search can still find lower ones. A sputtered or ALD film isn't made so, and its structure may differ.", "known_errors": "At 34 sites r²SCAN's search was repeated with twice the effort and another seed. Of their 60 forms, 49 kept their energy within 0.05 eV. Seven came out lower, by up to 0.4 eV (about 30% of r²SCAN's gap), and four higher, by up to 0.75. Forms in five compositions were relaxed again in cells eight times as large, in r²SCAN at the lower cutoff and with no new search. Some bare vacancies then gave their electrons to the band, and fell by 0.4 to 1.5 eV (30% of r²SCAN's gap or more), so the small cell can hold forms that a film wouldn't. They were all three neutral ones whose filled level lay within 0.3 eV of the conduction edge, three of 13 from there to 0.7, and seven of nine at +1 within 0.6, but none of 13 deeper forms. With electrons kept at the defect, 39 levels moved by 0.05 eV (root mean square; 4% of that gap), and 81 formation energies by 0.06, but 20 others, in which more than five atoms move over 0.5 Å, by 0.18 (15%). At the same structures, 16 r²SCAN levels differed in VASP by 0.04 eV, and 40 formation energies by 0.07 (root mean squares; 3 and 5% of the gap). From each method's conduction edge, 29 levels lay on average 0.57 eV higher in r²SCAN than in the RPA with G₀W₀'s edge, and 0.40 higher in HSE06 (19 and 14% of G₀W₀'s gap). DD-PBE0's and HISS's differed from the RPA's by 2 and 5% of it (root mean squares), though their gaps are 17% wider. Those tests were made before the hydroxyl was searched at −1. With about twice the starts its energy stayed within 0.05 eV at 17 of 24 sites, fell at six, by up to 0.3 eV (about 25% of r²SCAN's gap), and rose at one, by 0.4. A site then also starts from the whole cell's other minima, which lowered about one in eight, by a median of 0.3 eV and up to 1.2. Others may be missed by as much. In cells eight times as large, 20 forms with two electrons trapped beside one H were relaxed again too. Five of the nine whose filled level lay over r²SCAN's conduction edge or within 0.3 eV of it gave them to the band, but none of 11 deeper ones. With their electrons kept, their levels moved by 0.05 eV (root mean square; 3% of r²SCAN's gap). With the hydroxyl, 13 r²SCAN levels differed in VASP by 0.02 eV (2% of the gap), and 11 lay on average 0.57 eV over the RPA's, HSE06's 0.36 over, DD-PBE0's 0.04 under and HISS's 0.06 over (19, 12, 1 and 2% of G₀W₀'s gap). The correction for images puts its whole charge at the H, which by a model of two point charges lowers its level by about 0.02 eV.", "lab_check": "We found no measured thermodynamic level or formation energy of this defect in an amorphous film, so those and their trends with composition are unchecked. r²SCAN and HSE06 make H a shallow donor in crystalline ZnO, In₂O₃ and β-Ga₂O₃, as H or muonium is observed to be, while DD-PBE0 and HISS put its (+1/−1) level 0.3 eV under β-Ga₂O₃'s conduction edge. In dense amorphous InGaZnO₄ each method makes the lowest H⁺ stabler than the lowest H⁻ up to the conduction edge, in all eight cells, and in HSE06 no neutral atom was stable at any of 58 sites, as measured carriers and muons imply. A hydroxyl beside two trapped electrons, which was searched after that check, is stabler than the cell's lowest H⁺ at the edge in one of them in DD-PBE0 and HISS, and in none in r²SCAN or HSE06. With no bar set, H⁻'s filled level there (at the 50 or so sites where it stood out from the valence band) was on average 27% shallower in HSE06 than a measured state that grows with H but may be OH's, and 3 to 6% deeper in HISS and DD-PBE0. Five of hydrogen's harmonic wavenumbers in crystalline ZnO and In₂O₃ were 5.3% from measured ones in r²SCAN (root mean square, with the stretches' anharmonicity taken out), which just misses our bar of 5%. HSE06's gap of amorphous InGaZnO₄ is 21% under measured ones, and DD-PBE0's and HISS's are 8 to 9% over.", "cell": {"atoms": "In54 Ga18 O108", "side_Å": 13.21, "film's_density_g/cm³": 6.51}, "site": "cell 5, site 76, an O that was chosen at random, apart from its cell's others", "cell's_gap_eV": {"r²SCAN": 1.24, "HSE06": 2.21, "DD-PBE0": 2.95, "HISS": 3.14, "HSE06, relaxed": 2.24}, "calculated_static_permittivity_in_the_correction": 15.0, "charges": [{"charge": "+1", "starting_structures": "56, of which 13 went to another place or bonding", "hydrogen_is": "a hydroxyl", "hydrogen": [{"nearest_O_Å": 0.974, "next_O_Å": 1.92, "between_those_O_Å": 2.62, "nearest_O's_metals": "In at 2.13 Å (6 O), Ga at 2.20 Å (5 O), In at 2.25 Å (6 O)", "Bader_charge_e": 0.58}], "from_the_chosen_site_Å": 2.91, "film's_change": {"furthest_move": "In by 0.29 Å"}, "atoms_within_3.5_Å_xyz": "H 0.00 0.00 0.00; O -0.06 -0.47 -0.85; O -0.55 1.80 0.35; Ga -0.41 1.60 -1.51; O 2.36 -0.33 0.57; In 1.00 -1.52 1.83; In 1.93 -0.76 -1.56; O -2.63 -0.39 0.11; O -0.11 0.13 2.66; In -1.96 0.81 1.71; In -1.65 -2.06 -0.73; O 1.37 1.80 -1.90; O 0.00 -2.92 0.49; O -1.20 0.79 -2.97", "H's_wavenumbers_cm⁻¹": [3553, 959, 832], "formation_energy_eV": {"r²SCAN": -0.64, "HSE06": -0.54, "DD-PBE0": -0.22, "HISS": -0.23, "HSE06, relaxed": -0.51}, "of_which_the_images'_correction_in_r²SCAN_eV": 0.1, "a_lower_form_one_hop_away": {"hop": "the proton moves to another O", "barrier_in_r²SCAN_eV": 0.6, "formation_energy_eV": {"r²SCAN": -1.06, "HSE06": -0.92, "DD-PBE0": -0.6, "HISS": -0.54, "HSE06, relaxed": -0.89}}, "to_add_for_a_free_energy_eV": {"for its H, against 0.05 bar of H₂": {"100 °C": 0.45, "250 °C": 0.57}}}, {"charge": "0", "searched_without": "any start from the hydroxyl beside trapped electrons, which with one electron may be a form too, and the lowest", "starting_structures": "2, of which 2 gave electrons to the conduction band", "no_form": "r²SCAN found none here, and the hybrids weren't tried."}, {"charge": "−1", "searched_as": "H⁻ on metal", "starting_structures": "45, of which 4 went to another place or bonding and 15 gave electrons to the conduction band", "hydrogen_is": "H on metal", "hydrogen": [{"nearest_O_Å": 2.337, "its_metals": "Ga at 1.60 Å (4 O)", "Bader_charge_e": -0.44}], "from_the_chosen_site_Å": 4.73, "film's_change": {"furthest_move": "Ga by 0.51 Å", "move_over_0.5_Å": "1 Ga"}, "atoms_within_3.5_Å_xyz": "H 0.00 0.00 0.00; Ga -0.04 -1.34 0.88; O -0.78 2.14 0.52; O 1.37 -2.15 -0.14; O -1.31 -0.71 2.20; O -1.30 -2.37 -0.30; O 1.39 -0.82 2.34; Ga -2.45 -1.18 -1.08; In -2.22 1.08 1.61; In 2.37 -0.82 -1.66; O -1.73 -0.36 -2.52; O 1.34 0.55 -2.84; Ga 0.60 2.76 1.57; O -3.35 0.13 -0.06; O 3.36 0.14 -0.11; Ga 2.95 -0.03 1.63", "H's_wavenumbers_cm⁻¹": [1786, 796, 590], "highest_filled_Kohn–Sham_level_with_over_8%_on_H,_where_near_or_over_the_valence_edge_eV": {"r²SCAN": -0.66, "HSE06": -1.44, "DD-PBE0": -2.16, "HISS": -2.22, "HSE06, relaxed": -1.64}, "formation_energy_eV": {"r²SCAN": 1.98, "HSE06": 1.84, "DD-PBE0": 1.51, "HISS": 1.4, "HSE06, relaxed": 1.8}, "of_which_the_images'_correction_in_r²SCAN_eV": 0.09, "a_lower_form_one_hop_away": {"hop": "H moves among the metals", "barrier_in_r²SCAN_eV": 0.35, "formation_energy_eV": {"r²SCAN": 1.56, "HSE06": 1.48, "DD-PBE0": 1.15, "HISS": 1.11, "HSE06, relaxed": 1.45}}, "to_add_for_a_free_energy_eV": {"for its H, against 0.05 bar of H₂": {"100 °C": 0.31, "250 °C": 0.43}}}, {"charge": "−1", "searched_as": "a hydroxyl beside two trapped electrons", "starting_structures": "93, of which 75 gave electrons to the conduction band, 3 went to another place or bonding and 1 trapped their charge elsewhere in the film", "hydrogen_is": "a hydroxyl", "hydrogen": [{"nearest_O_Å": 0.991, "next_O_Å": 1.64, "between_those_O_Å": 2.6, "nearest_O's_metals": "Ga at 1.88 Å (5 O), In at 2.16 Å (6 O), In at 2.63 Å (6 O)", "Bader_charge_e": 0.62}], "trapped_electrons": {"of_the_highest_filled_level": "Ga with 3 O has 22% (and gains 0.69 e), In with 5 O has 10% (and gains 0.26 e)", "closest_of_those_metals": "Ga–In at 2.68 Å, against 3.83 in the perfect film"}, "from_the_chosen_site_Å": 2.68, "film's_change": {"furthest_move": "Ga by 1.05 Å", "move_over_0.5_Å": "1 Ga", "bonds_broken": "1 Ga–O"}, "atoms_within_3.5_Å_xyz": "H 0.00 0.00 0.00; O -0.93 -0.25 -0.25; O 1.40 0.83 0.15; Ga -0.68 -0.83 -2.02; Ga 0.38 2.03 1.15; O 1.09 -0.46 -2.46; In -2.20 -1.32 1.14; O -0.15 0.94 2.63; O -0.37 -1.97 2.10; O -1.19 2.70 0.08; In 2.86 -0.63 0.63; O -0.30 -2.66 -1.36; In 2.08 1.42 -1.80; O -1.51 0.93 -2.56; In -2.76 1.51 -0.95; O 2.17 -2.50 0.03; Ga 0.62 -0.61 3.32; O -3.41 0.20 0.49", "H's_wavenumbers_cm⁻¹": [3144, 1170, 843], "trapped_electrons'_Kohn–Sham_level_eV": {"r²SCAN": 0.25, "HSE06": -0.09, "DD-PBE0": -0.73, "HISS": -0.43, "HSE06, relaxed": -0.41}, "formation_energy_eV": {"r²SCAN": 1.79, "HSE06": 1.63, "DD-PBE0": 1.33, "HISS": 1.39, "HSE06, relaxed": 1.56}, "of_which_the_images'_correction_in_r²SCAN_eV": 0.07, "to_add_for_a_free_energy_eV": {"for its H, against 0.05 bar of H₂": {"100 °C": 0.44}}, "relaxed_at_+1,_in_r²SCAN_at_the_lower_cutoff": {"over_the_form_given_at_+1_eV": 0.13, "film's_furthest_atom_from_its_first_place_Å": 0.3}}], "level_(+1/−1)_from_the_conduction_edge_eV": {"r²SCAN": 1.22, "HSE06": 1.08, "DD-PBE0": 0.78, "HISS": 0.81, "HSE06, relaxed": 1.03}, "that_level_with_each_form_at_−1_eV": {"searched as H⁻ on metal": {"r²SCAN": 1.31, "HSE06": 1.19, "DD-PBE0": 0.87, "HISS": 0.82, "HSE06, relaxed": 1.15}, "searched as a hydroxyl beside two trapped electrons": {"r²SCAN": 1.22, "HSE06": 1.08, "DD-PBE0": 0.78, "HISS": 0.81, "HSE06, relaxed": 1.03}}, "that_level_with_the_lower_forms_one_hop_away_eV": {"r²SCAN": 1.31, "HSE06": 1.2, "DD-PBE0": 0.88, "HISS": 0.83, "HSE06, relaxed": 1.17}, "stable_charge_at_the_conduction_edge,_before_any_hop": {"r²SCAN": "+1", "HSE06": "+1", "DD-PBE0": "+1", "HISS": "+1", "HSE06, relaxed": "+1"}, "those_methods_agree_on_it": true, "notes": ["In the first form at −1, it settled outside the places or the bonding that were searched, and the values are for where it went.", "In the second form at −1, in r²SCAN and HSE06, the highest filled level lies over the conduction edge or within 0.3 eV of it, so in a larger cell the band may take its electrons."], "note_on_the_runs": "A run of rough relaxations has up to four, with the time of all and the steps of the longest.", "run_times": ["rough r²SCAN relaxations of a search, in our DFT code, 33 runs (180 to 181 atoms): 47 to 668 s each on 8 vCPUs (AMD EPYC, Intel Xeon).", "relaxations with a learned potential, and not DFT, 2 runs (181 atoms): 4 to 6 s each on one shared H100.", "r²SCAN relaxation and single point, in our DFT code, 3 runs (181 atoms): 217 to 744 s each on 8 vCPUs (AMD EPYC, Intel Xeon).", "single points in HSE06, DD-PBE0, HISS, with the search for lower states, in our DFT code, 2 runs (180 to 181 atoms): 39 to 44 s each on one H200.", "HSE06 relaxation and single point, in our DFT code, 2 runs (180 to 181 atoms): 21 to 26 s each on one H200.", "r²SCAN force constants by finite differences, in our DFT code, 3 runs (181 atoms): 401 to 533 s each on 8 vCPUs (AMD EPYC, Intel Xeon).", "single points in HSE06, DD-PBE0, HISS, with the search for lower states, in our DFT code (181 atoms): 42 s on one H100.", "HSE06 relaxation and single point, in our DFT code (181 atoms): 27 s on one H100.", "rough r²SCAN relaxations of a search, in our DFT code, 27 runs (180 to 181 atoms): 94 to 2,189 s each on 4 vCPUs (AMD EPYC, Intel Xeon).", "the molecule H₂ in each method, in our DFT code (2 atoms): 44 s on one H200.", "single points in HSE06, DD-PBE0, HISS, with the search for lower states, in our DFT code (181 atoms): 845 s on 16 vCPUs (AMD EPYC).", "HSE06 relaxation and single point, in our DFT code (181 atoms): 1,138 s on 16 vCPUs (Intel Xeon).", "r²SCAN relaxation and single point, in our DFT code (180 atoms): 12 s on one H200.", "single points in r²SCAN, HSE06, DD-PBE0, HISS, with the search for lower states, in our DFT code (180 atoms): 145 s on one H200.", "single points in HSE06, with the search for lower states, in our DFT code (180 atoms): 40 s on one H200."]}